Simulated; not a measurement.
{"formula": "HgCdTe2", "space_group": "Pmn2_1", "property": "point defect", "of": {"defect": "interstitial Cd"}, "method": {"name": "HSE06 supercell at one k-point, with the atoms held where r²SCAN+rVV10 left them after a search in PBEsol, and corrected for its size", "program": "VASP 6.6.1, with our DFT code for the band gap and the permittivities, and pydefect 0.10.1 for the correction"}, "notes": ["Charges from +2 to 0 were calculated, in a supercell of 48 atoms whose images lie 11.0 Å apart. There, at one mean-value k-point, away from Γ, VASP relaxed seven defect structures with PBEsol, and then, with r²SCAN+rVV10, the best at each charge that the defect held. A relaxation stops, often at its first step in the second functional, once it is predicted to gain under 4 meV more in the first or 8 meV in the second, and that gain is counted. One that runs out of steps may have up to 50 meV left. The size correction (after Kumagai and Oba) uses a static permittivity of 13.5 to 14.5 by axis, from our DFT code's perturbation theory with r²SCAN. That functional gives this crystal a direct gap of only 0.34 eV, so the permittivity is a rough one, from a coarse k-mesh that avoids the points of high symmetry.", "Each charge's spin was chosen at a k-point that splits degenerate levels, and in PBEsol unless another came close there, so a higher one may be the true one. Only its likeliest places were calculated, so a lower one may have been missed. Only the nearest neighbours are listed, so longer bonds may be left out.", "The remaining notes are on the crystal's structure and ground state.", "The ground state's two gaps alone don't show whether spin–orbit coupling has inverted the bands.", "With spin–orbit coupling a gap in r²SCAN+rVV10 is usually too narrow, unless the bands are inverted, so it needn't be nearer the real one than the gap without."], "caution": "Some of these results are doubtful; see the notes after them.", "structure": {"cell": {"a": 4.604, "b": 7.965, "c": 7.568}, "sites": [["Hg", "2a", 0, 0.0829, 0], ["Cd", "2a", 0, 0.4177, 0.4997], ["Te", "2a", 0, 0.0841, 0.3739], ["Te", "2a", 0, 0.4173, 0.8729]], "relaxed_in": "r²SCAN+rVV10", "starting_structure": "a calculated one from the Alexandria database"}, "values": {"host_band_gap_eV": 0.72, "stable_charges": [2, 1, 0], "further_charges_may_be_stable": true, "transition_levels": [{"charges": "+2/+1", "above_valence_band_eV": 0.56, "below_conduction_band_eV": 0.16}, {"charges": "+1/0", "above_valence_band_eV": null, "below_conduction_band_eV": null}]}, "ground_state": {"method": "r²SCAN+rVV10", "program": "our DFT code", "energy_above_hull_meV_per_atom": 9, "magnetic_order": "none"}, "notes_on_the_results": {"notes": ["VASP then ran HSE06 on three of the defect's structures and on the perfect cell, with the atoms held. Those are the states that were stable in r²SCAN or might become so, and the hybrid hasn't tested any other charge. The valence-band top is the perfect cell's highest level, moved by r²SCAN's step from its k-point to the true top, and the gap of 0.7 eV is HSE06's by our DFT code. These values leave out spin–orbit coupling, which narrows the ground state's gap by 0.23 eV.", "As the Fermi level rises through the gap, the defect's charge goes from +2 to +1, then 0. (+2/+1) lies 0.56 eV above the valence-band top and 0.16 eV below the conduction-band bottom. (+1/0) isn't settled: at a charge of 0, a further electron may well be held like the one before it, but this method can't show by how much. It isn't known whether the defect can turn negative.", "Counting from the valence-band top, the study from r²SCAN+rVV10's energies, in the same gap, has (+2/+1) at 0.45 eV; (+1/0) not settled.", "At a charge of +2, it has 6 Te at 2.96 to 3.54 Å, 1 Hg at 3.02 Å and 2 Cd at 3.16 to 3.19 Å. At a charge of +1, with one unpaired electron and 36% of the atoms' spin on one Cd, it has 6 Te at 3.04 to 3.59 Å, 3 Hg at 3.07 to 3.59 Å and 3 Cd at 3.18 to 3.70 Å.", "These further numbers aren't settled. By HSE06's own states, at +2, +1 and 0, (+1/0) lies 0.25 eV inside the conduction band.", "Another form of this crystal is 5 meV per atom lower, so this one may be unstable to a distortion that this supercell can't hold.", "The remaining notes are on the crystal's structure and ground state.", "In r²SCAN+rVV10, a gap as narrow as this crystal's is often half the real one, or less."], "on_the_method": {"known_error": "This sort of defect wasn't checked systematically, but donors' levels deeper than 0.1 eV were 0.3 eV from measured ones on average, and anion vacancies' 0.5 eV."}}, "run_times": {"this_property": ["Our DFT code, r²SCAN single point, 2 runs (8 atoms): 10 s (45 k-points) and 20 s (144 k-points) on 4 vCPUs.", "Our DFT code, r²SCAN single point with band energies (8 atoms, 90 k-points, bands at 111 k-points): 14 s on 16 vCPUs (AMD EPYC).", "Our DFT code, r²SCAN single point with band energies, 2 runs (8 atoms, 90 k-points, bands at 4 k-points): 15 to 18 s each on 4 vCPUs (AMD EPYC).", "Our DFT code, HSE06 single point (8 atoms, 54 k-points): 1.8 min on 16 vCPUs (AMD EPYC).", "Our DFT code, r²SCAN single point with band energies (8 atoms, 72 k-points, bands at 4 k-points): 15 s on 4 vCPUs (AMD EPYC).", "Our DFT code, r²SCAN DFPT permittivity and Born charges with their ground state (8 atoms, 45 k-points): 3.0 min on 16 vCPUs (AMD EPYC).", "Our DFT code, r²SCAN DFPT Γ-point phonons with their ground state (8 atoms, 45 k-points): 15 min on 16 vCPUs (AMD EPYC).", "pydefect, finite-size charge corrections, 9 runs: 2 to 3 s each on 4 vCPUs, summing to 19 s.", "Its runs, timed or not, include those on the perfect crystal, and the semilocal search for the defect's structures."]}}